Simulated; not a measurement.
{"series": "Fluorite oxides with 2 Al on cation sites, 2 Gd on cation sites and 2 anion vacancies, in a cell of 32 formula units, stress-free", "what_changes": "the host", "about": "These values are gathered from the members' own records, and the series may have further members that aren't given here. A pair of members is compared in the methods that have both. The methods disagree on it if two put it in opposite orders, each by more than any stated margin, and it's otherwise too close to tell if one is within that margin. Signs are counted likewise. A percentage is null where the mean size is within the margin. Agreement between methods doesn't show that they're right.", "quantities": [{"quantity": "the monoclinic (P2₁/c) phase's energy over the polar phase's, in meV per formula unit", "methods_and_checks": ["DFT, from structures that the learned potential PET-MAD proposed. Each semilocal functional has its own relaxations, and any other method is a single point on those of r²SCAN+rVV10. The nearest checks against measurements follow, for r²SCAN+rVV10. The tetragonal phase's energy over the monoclinic's at 0 K, against the heats of that change in hot HfO2 and ZrO2: 28% too high on 2 values (mark 30%); the change is 98% off. This missed our marks. Whether the dopants with which one lab found a high remanent polarisation (Y, La, Sr, Ba, Nd, Sm and Er) favour polar over monoclinic HfO2, at 6.25%, more than those with a low one (Al, Ga, In, Mg, Co and Ni): 42 of 42 pairs go the right way. This met our marks. The order within either group wasn't tested. Which way HfO2's phases move with more Y, Sr, Ba, Mg or Ce, against experiment: 5 of 6 go the right way. This met our marks. The wrong one is Mg's."], "members": [{"member": "Hf0.5Zr0.5O2", "note": "Its own record lists a doubt. Of two searches for the stress-free monoclinic phase, before any neutral vacancy was added, the less distorted cell was kept, which lay 11% of the way to another phase or variant. The other, at 28%, was 6 meV per formula unit lower in r²SCAN+rVV10.", "r²SCAN": -36.9, "PBEsol": -38.9, "LDA": -25.4, "HSE06": -50.3}, {"member": "HfO2", "note": "The polar phase isn't kept in LDA. Its own record lists a doubt. The cell that is listed as the polar phase is strongly distorted, and lies 43% of the way to the tetragonal phase.", "r²SCAN": -44.4, "PBEsol": -41.0, "HSE06": -52.2}, {"member": "ZrO2", "note": "Its own record lists a doubt. Of two searches for the stress-free polar phase, before any neutral vacancy was added, the less distorted cell was kept, which lay 14% of the way to another phase or variant. The other, at 27%, was 7 meV per formula unit lower in r²SCAN+rVV10.", "r²SCAN": -46.7, "PBEsol": -49.8, "LDA": -39.6, "HSE06": -56.2}]}, {"quantity": "the tetragonal (P4₂/nmc) phase's energy over the polar phase's, in meV per formula unit", "methods_and_checks": ["DFT, from structures that the learned potential PET-MAD proposed. Each semilocal functional has its own relaxations, and any other method is a single point on those of r²SCAN+rVV10. The nearest checks against measurements follow, for r²SCAN+rVV10. The tetragonal phase's energy over the monoclinic's at 0 K, against the heats of that change in hot HfO2 and ZrO2: 28% too high on 2 values (mark 30%); the change is 98% off. This missed our marks. Whether the dopants with which one lab found a high remanent polarisation (Y, La, Sr, Ba, Nd, Sm and Er) favour polar over monoclinic HfO2, at 6.25%, more than those with a low one (Al, Ga, In, Mg, Co and Ni): 42 of 42 pairs go the right way. This met our marks. The order within either group wasn't tested. Which way HfO2's phases move with more Y, Sr, Ba, Mg or Ce, against experiment: 5 of 6 go the right way. This met our marks. The wrong one is Mg's."], "members": [{"member": "Hf0.5Zr0.5O2", "note": "Its own record lists a doubt. The cell that is listed as tetragonal is so only on average. It has distorted with the cell's own period, and only 43% of the Hf and Zr that could have eight bonds keep them. An undistorted tetragonal phase would lie higher.", "r²SCAN": -55.2, "PBEsol": -52.8, "LDA": -60.3, "HSE06": -59.9}, {"member": "HfO2", "note": "The polar phase isn't kept in LDA. Its own record lists a doubt. The cell that is listed as the polar phase is strongly distorted, and lies 43% of the way to the tetragonal phase. The cell that is listed as tetragonal is so only on average. It has distorted with the cell's own period, and only 33% of the Hf and Zr that could have eight bonds keep them. An undistorted tetragonal phase would lie higher.", "r²SCAN": -42.5, "PBEsol": -40.9, "HSE06": -45.9}, {"member": "ZrO2", "note": "Its own record lists a doubt. Of two searches for the stress-free polar phase, before any neutral vacancy was added, the less distorted cell was kept, which lay 14% of the way to another phase or variant. The other, at 27%, was 7 meV per formula unit lower in r²SCAN+rVV10.", "r²SCAN": -53.9, "PBEsol": -58.8, "LDA": -80.5, "HSE06": -53.5}]}, {"quantity": "the polar phase's gap, in eV", "methods_and_checks": ["DFT, from structures that the learned potential PET-MAD proposed. Each semilocal functional has its own relaxations, and any other method is a single point on those of r²SCAN+rVV10. The gap counts a defect's level. The nearest checks against measurements follow. The HSE06 gap, against a film of Hf0.5Zr0.5O2: 6% too high on 1 value (mark 10%). This met our marks."], "members": [{"member": "Hf0.5Zr0.5O2", "r²SCAN+rVV10": 4.04, "r²SCAN": 4.09, "PBEsol": 3.55, "LDA": 3.53, "HSE06": 5.14}, {"member": "HfO2", "note": "The polar phase isn't kept in LDA. Its own record lists a doubt. The cell that is listed as the polar phase is strongly distorted, and lies 43% of the way to the tetragonal phase.", "r²SCAN+rVV10": 4.65, "r²SCAN": 4.69, "PBEsol": 4.12, "HSE06": 5.79}, {"member": "ZrO2", "note": "Its own record lists a doubt. Of two searches for the stress-free polar phase, before any neutral vacancy was added, the less distorted cell was kept, which lay 14% of the way to another phase or variant. The other, at 27%, was 7 meV per formula unit lower in r²SCAN+rVV10.", "r²SCAN+rVV10": 3.8, "r²SCAN": 3.89, "PBEsol": 3.39, "LDA": 3.32, "HSE06": 4.9}], "agreement": {"margin": 0.03, "all methods": {"on_each_member's_sign": {"agree": 3, "disagree": 0}, "on_each_pair's_order": {"agree": 3, "disagree": 0}}, "r²SCAN against r²SCAN+rVV10": {"on_each_member's_sign": {"agree": 3, "disagree": 0}, "on_each_pair's_order": {"agree": 3, "disagree": 0}, "mean_difference": 0.06, "mean_absolute_difference_as_percent_of_the_mean_size": 1.4, "mean_absolute_difference_in_changes_between_members_as_percent_of_their_mean_size": 5.9}, "PBEsol against r²SCAN+rVV10": {"on_each_member's_sign": {"agree": 3, "disagree": 0}, "on_each_pair's_order": {"agree": 3, "disagree": 0}, "mean_difference": -0.477, "mean_absolute_difference_as_percent_of_the_mean_size": 11.4, "mean_absolute_difference_in_changes_between_members_as_percent_of_their_mean_size": 14.1}, "HSE06 against r²SCAN+rVV10": {"on_each_member's_sign": {"agree": 3, "disagree": 0}, "on_each_pair's_order": {"agree": 3, "disagree": 0}, "mean_difference": 1.11, "mean_absolute_difference_as_percent_of_the_mean_size": 26.7, "mean_absolute_difference_in_changes_between_members_as_percent_of_their_mean_size": 4.7}, "LDA against r²SCAN+rVV10": {"on_each_member's_sign": {"agree": 2, "disagree": 0}, "on_each_pair's_order": {"agree": 1, "disagree": 0}, "mean_difference": -0.495, "mean_absolute_difference_as_percent_of_the_mean_size": 12.6, "mean_absolute_difference_in_changes_between_members_as_percent_of_their_mean_size": 12.5}}}, {"quantity": "the barrier to uniform reversal across the cation planes, in meV per formula unit", "methods_and_checks": ["DFT, from structures that the learned potential PET-MAD proposed. Each semilocal functional has its own relaxations, and any other method is a single point on those of r²SCAN+rVV10. A barrier is its top over the starting state, so it leaves out the larger climb from any lower structure on the way. Barriers have no measured values. The nearest checks against measurements follow, for r²SCAN+rVV10. The steepest slope of a uniform reversal's energy against its polarisation, on the route where it's least, against the coercive fields along c of (111) HfO2 films with Ce, Y or Zr: 7.7 times as large on 5 values (mark 50%). This missed our marks. Films switch by nuclei and moving walls."], "members": [{"member": "Hf0.5Zr0.5O2", "r²SCAN+rVV10": 148.7, "r²SCAN": 161.6, "PBEsol": 147.1, "LDA": 141.0, "HSE06": 179.1}, {"member": "HfO2", "note": "The polar phase isn't kept in LDA. Its own record lists a doubt. The cell that is listed as the polar phase is strongly distorted, and lies 43% of the way to the tetragonal phase.", "r²SCAN": 175.5, "PBEsol": 158.2, "HSE06": 189.0}, {"member": "ZrO2", "note": "No value, as the reversed state relaxed to a structure nearer to the tetragonal phase."}]}, {"quantity": "the barrier on the lowest free path found, in meV per formula unit", "methods_and_checks": ["DFT, from structures that the learned potential PET-MAD proposed. Each semilocal functional has its own relaxations, and any other method is a single point on those of r²SCAN+rVV10. A barrier is its top over the starting state, so it leaves out the larger climb from any lower structure on the way. On a free path the rows of atoms needn't reverse in step, so its barrier depends on the cell's size. The main method is r²SCAN+rVV10. The other methods have only the saddle that is highest in the main one. Barriers have no measured values. The nearest checks against measurements follow, for r²SCAN+rVV10. The steepest slope of a uniform reversal's energy against its polarisation, on the route where it's least, against the coercive fields along c of (111) HfO2 films with Ce, Y or Zr: 7.7 times as large on 5 values (mark 50%). This missed our marks. Films switch by nuclei and moving walls."], "members": [{"member": "Hf0.5Zr0.5O2", "note": "Not every route had a reversed state to search towards.", "r²SCAN+rVV10": 46.7, "r²SCAN": 50.8, "PBEsol": 45.2, "LDA": 41.7, "HSE06": 55.1}, {"member": "HfO2", "note": "The polar phase isn't kept in LDA. Not every route had a reversed state to search towards. Its own record lists a doubt. The cell that is listed as the polar phase is strongly distorted, and lies 43% of the way to the tetragonal phase. r²SCAN+rVV10 found no saddle near the free path's top, which was only relaxed across PET-MAD's path, and wasn't relaxed in other functionals.", "HSE06": 27.1}, {"member": "ZrO2", "note": "No value, for a reason that its own record gives."}]}, {"quantity": "the polarisation that reverses across the cation planes, in μC/cm²", "methods_and_checks": ["DFT, from structures that the learned potential PET-MAD proposed. Each semilocal functional has its own relaxations, and any other method is a single point on those of r²SCAN+rVV10. The nearest checks against measurements follow, for r²SCAN+rVV10. The polarisation by the tetragonal route, against spontaneous ones inferred from Y-doped HfO2 films: 12% off on 3 values (mark 20%). This met our marks. That polarisation, against √3 times the remanent one of (111) HfO2 films with Ce, Y or Zr: 2.1 times as large on 5 values (mark 20%); the changes are 46% off; 2 of 2 go the right way. This missed our marks. A remanent value counts only the part of a film that is polar and switches."], "members": [{"member": "Hf0.5Zr0.5O2", "r²SCAN+rVV10": 78.1, "r²SCAN": 79.0, "PBEsol": 76.7, "LDA": 77.2}, {"member": "HfO2", "note": "The polar phase isn't kept in LDA. Its own record lists a doubt. The cell that is listed as the polar phase is strongly distorted, and lies 43% of the way to the tetragonal phase.", "PBEsol": 84.2}, {"member": "ZrO2", "note": "No value, as the reversed state relaxed to a structure nearer to the tetragonal phase."}]}]}